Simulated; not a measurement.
{"formula": "Na2V3SeS6", "space_group": "Amm2", "property": "band gap", "method": {"name": "HSE06, without phonons or spin–orbit coupling", "program": "dft", "known_error": "In our tests on 44 magnetic insulators of 3d metals, HSE06 missed the measured gap, mostly an edge of absorption, by 0.7 eV on average, and was usually too wide."}, "notes": ["Whether the gap is direct is judged in the zone of the magnetic cell, which is twice as large as the crystal's primitive cell and folds its bands.", "HSE06 can open a false gap in a magnetic chalcogenide, pnictide or intermetallic compound of V, Cr, Fe, Co or Ni that is really a metal, or make a real gap far too wide: in one of our tests three times the measured one.", "The remaining notes are on the crystal's structure and ground state.", "r²SCAN can choose the wrong magnetic order, or give one to a crystal that really has none."], "caution": "The crystal's structure or ground state is in some doubt; see the notes after the results.", "values": {"band_gap_eV": 0.97, "gap_type": "indirect", "least_direct_gap_eV": 1.13}, "structure": {"cell": {"a": 7.695, "b": 9.819, "c": 5.794}, "sites": [["Na", "4d", 0, 0.2446, 0], ["V", "2b", 0.5, 0, 0.4069], ["V", "4e", 0.5, 0.1729, 0.9198], ["Se", "2a", 0, 0, 0.7404], ["S", "4c", 0.3241, 0, 0.746], ["S", "8f", 0.3093, 0.1665, 0.2481]], "relaxed_in": "r²SCAN", "starting_structure": "a calculated one, made by putting other elements into a structure from the Materials Project or the Crystallography Open Database and relaxing it with the learned potential PET-OMat"}, "ground_state": {"method": "r²SCAN", "program": "dft", "energy_above_hull_meV_per_atom": 39, "band_gap_eV": 0.28, "magnetic_order": "antiferromagnetic"}, "notes_on_the_results": {"notes": ["The remaining notes are on the crystal's structure and ground state.", "The crystal's relaxation began in space group P-62m with 12 atoms in the primitive cell, and didn't keep that symmetry.", "Calculated moments can open a gap as narrow as this crystal's in one that is really a metal, as r²SCAN's do in TaSe₂, though a real gap may also be wider."]}, "run_times": {"this_property": ["HSE06 single point with band energies (24 atoms, 32 k-points, bands at 2 k-points, spin-polarised): 4.0 min on 16 vCPUs (Intel Xeon).", "PBEsol+U single point (24 atoms, 9 k-points, spin-polarised): 19 s on 4 vCPUs (Intel Xeon).", "PBEsol+U single point (24 atoms, 9 k-points, spin-polarised): 5 s on 16 vCPUs (Intel Xeon).", "PBEsol+U search for the lowest filling of the orbitals (24 atoms, 9 k-points, spin-polarised, light settings): 2.6 min on 4 vCPUs (Intel Xeon).", "HSE06 single point with band energies (24 atoms, 32 k-points, bands at 2 k-points, spin-polarised): 5.3 min on 32 vCPUs (Intel Xeon).", "Together these used 4.1 vCPU-hours."]}}